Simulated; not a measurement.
{"formula": "Cs2TiBr2F4", "space_group": "I4/mmm", "property": "refractive index and optical absorption", "method": {"name": "r²SCAN+rVV10 by independent particles, moved to HSE06's gap, without excitons, local fields, phonons or spin–orbit coupling", "program": "dft", "known_error": "In our tests on 54 crystals with direct gaps over 1.2 eV, it missed the refractive index measured below the gap by 3% on average, while Abbe numbers were about a quarter too high, and absorption near the edge was often only half the measured."}, "notes": ["The onsets share the error of HSE06's gap. We have no test on such crystals, and in our tests on other compounds of early transition metals HSE06 was usually wider than the measured gap, mostly an edge of absorption, by 0.4 to 1.0 eV.", "The remaining notes are on the crystal's structure and ground state.", "The gap of a halide in r²SCAN+rVV10 is typically 25 to 35% too narrow, by our tests."], "caution": "Some of these results are doubtful; see the notes after them.", "values": {"refractive_index_at_long_wavelengths": 1.73, "electronic_permittivity": 2.98, "refractive_index_at_589_nm": 1.77, "refractive_index_at_589_nm_by_polarisation": {"across c": 1.69, "along c": 1.91}, "birefringence_at_long_wavelengths": 0.176, "birefringence_at_589_nm": 0.221, "abbe_number": 24, "onset_of_direct_absorption_at_1_per_μm_eV": 4.11, "onset_above_band_gap_eV": 0.04, "onset_of_direct_absorption_at_10_per_μm_eV": 4.27, "direct_absorption_at_589_nm_per_μm": 0, "efficiency_of_an_ideal_solar_cell_0.5_μm_thick_by_direct_absorption_percent": 0.0}, "structure": {"cell": {"a": 7.096, "c": 8.634}, "sites": [["Cs", "4d", 0, 0.5, 0.25], ["Ti", "2a", 0, 0, 0], ["Br", "4e", 0, 0, 0.2954], ["F", "8h", 0.185, 0.185, 0]], "relaxed_in": "r²SCAN+rVV10", "starting_structure": "a calculated one from the Alexandria database"}, "ground_state": {"method": "r²SCAN+rVV10", "program": "dft", "energy_above_hull_meV_per_atom": 34, "magnetic_order": "none"}, "notes_on_the_results": {"notes": ["Every transition is moved up by 1.03 eV, which makes the least direct gap 4.11 eV, as in HSE06. The band gap in HSE06 is 4.07 eV, and without phonons nothing is absorbed between the two.", "The transition across r²SCAN+rVV10's least direct gap, at Γ, is weak: its Kane energy 2|p|²/m is 0.07 eV, as a mean over polarisations (0.11 across c and 0.00 along c). Several states lie at each end, and the Kane energy is summed over those at one end. The first transition at that point whose mean Kane energy is 1 eV or more lies 1.32 eV higher.", "The polarisations' onsets lie close together: their spread, from where one reaches 1 per μm to where all do, is 0.04 eV.", "Up to 11 eV, the mean ε₂, smoothed by 0.1 eV, has 7 peaks, of which the lowest in energy and the most prominent are 2.0 at 4.5 eV, 4.0 at 5.4 eV, 2.4 at 7.4 eV and 4.8 at 10.1 eV.", "Spin–orbit coupling, which is left out, narrows the least direct gap by 0.09 eV, and may move the onsets by as much."]}, "run_times": {"this_property": ["HSE06 single point with band energies (9 atoms, 3×3×3 k-mesh, bands at 5 k-points): 14 s on 16 vCPUs (Intel Xeon).", "r²SCAN+rVV10 single point with independent-particle optics (9 atoms, 72 k-points, 36-point k-mesh for the optics, 82 bands, k·p interpolation between the k-points): 39 s on 4 vCPUs (Intel Xeon).", "r²SCAN+rVV10 single point with independent-particle optics (9 atoms, 72 k-points, 1 k-point for the optics, 24 empty bands): 27 s on 4 vCPUs (Intel Xeon).", "Together these used 8.1 vCPU-minutes."]}}